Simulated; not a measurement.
{"formula": "EuGdAgTe3", "space_group": "P2_1/m", "property": "magnetic ground state among collinear orders", "method": {"name": "r²SCAN+rVV10", "program": "dft", "known_error": "On compounds whose moments are Eu's in our tests, it told rightly whether a magnet has a net moment or is an antiferromagnet in 40 of 65, gave a net moment to 25 of the 51 antiferromagnets, and gave moments to all 6 that have no magnetic order. Its competing phases and elements may have used any of our builds. Put on one zero, their energies agreed within 0.13 meV per atom in nine of ten, but about one magnetic run in fifty ended in another state."}, "notes": ["The moments are spins alone, and a site's is that within a sphere whose radius is about 0.4 of its atom's shortest bond.", "A label such as Te1 counts that element's sites, in the structure's order.", "The values with spin–orbit coupling rest on a further run, with no atom moved and the spins started along c. All the others leave it out.", "The polarisation is averaged over about 0.1 eV.", "r²SCAN can make the volume of a compound of divalent Eu 5% too small."], "caution": "Some of these results are doubtful; see the notes after them.", "values": {"magnetic_order": "ferromagnetic", "kind_of_order_is_decided_in_this_method": false, "net_moment_μB_per_formula_unit": 14.0, "magnetisation_T": 0.88, "site_moments_μB": {"Eu": 6.89, "Gd": 7.04, "Te1": -0.05, "Te2": -0.06, "Te3": -0.03}, "spin_polarisation_at_fermi_level_percent": 100, "whole_band_gap_of_the_insulating_spin_eV": 1.06, "with_spin_orbit": {"sizes_of_spin_moments_μB": {"Eu": 6.85, "Gd": 7.01}, "net_spin_moment_μB_per_formula_unit": 13.95}, "without_it_on_the_same_k_points": {"sizes_of_spin_moments_μB": {"Eu": 6.89, "Gd": 7.04}, "net_spin_moment_μB_per_formula_unit": 14.0}, "list_of_orders": [{"order": "parallel spins", "energy_meV_per_magnetic_atom": 0}, {"order": "spins opposed in none of the Eu–Eu pairs at 4.38 Å, none of the Eu–Gd pairs at 4.53 Å, all of the Gd–Gd pairs at 4.54 Å, none of the Eu–Gd pairs at 6.01 Å, none at 6.23 Å and none at 6.30 Å", "energy_meV_per_magnetic_atom": 0.1}, {"order": "spins opposed in none of the Eu–Eu pairs at 4.38 Å, none of the Eu–Gd pairs at 4.53 Å, all of the Gd–Gd pairs at 4.54 Å, all of the Eu–Gd pairs at 6.01 Å, none at 6.23 Å and none at 6.30 Å", "energy_meV_per_magnetic_atom": 0.3}, {"order": "spins opposed in all of the Eu–Eu pairs at 4.38 Å, none of the Eu–Gd pairs at 4.53 Å, half of the Gd–Gd pairs at 4.54 Å, half of the Eu–Gd pairs at 6.01 Å, all at 6.23 Å and all at 6.30 Å", "energy_meV_per_magnetic_atom": 0.6}, {"order": "Eu opposed to Gd (spins opposed in none of the Eu–Eu pairs at 4.38 Å, all of the Eu–Gd pairs at 4.53 Å, none of the Gd–Gd pairs at 4.54 Å, all of the Eu–Gd pairs at 6.01 Å, all at 6.23 Å and all at 6.30 Å)", "energy_meV_per_magnetic_atom": 1.5}]}, "structure": {"cell": {"a": 8.833, "b": 4.377, "c": 9.845, "beta": 103.64}, "sites": [["Ag", "2e", 0.0824, 0.25, 0.0808], ["Eu", "2e", 0.1926, 0.25, 0.7477], ["Gd", "2e", 0.677, 0.25, 0.6679], ["Te", "2e", 0.0883, 0.25, 0.3692], ["Te", "2e", 0.5717, 0.25, 0.3409], ["Te", "2e", 0.7399, 0.25, 0.9884]], "relaxed_in": "r²SCAN+rVV10", "starting_structure": "a calculated one from the Open Quantum Materials Database"}, "ground_state": {"method": "r²SCAN+rVV10", "program": "dft", "energy_above_hull_meV_per_atom": 0}, "notes_on_the_results": {"notes": ["By their coarse meshes of k-points, the list's energies can be several meV off.", "The crystal's relaxation moved far from the starting structure.", "The magnetic order is undecided, since the lowest states are too close to rank with confidence. One of them has opposed spins and no net moment, and the values are for another. The pairs that Te bridges at over 140° are Eu–Te–Gd at 6.23 Å (154°) and 6.30 Å (163°).", "This is the lowest state found from 22 collinear starts. The list's distances and energies, per Eu or Gd atom, are from rougher runs with fewer k-points, on the structure relaxed from parallel spins. The list leaves out further states, from +0.3 up.", "It is a half-metal, with its gap in the minority spin. r²SCAN puts europium's filled 4f states too high, which often closes a gap, and then makes its magnetic order and spin polarisation unreliable. In that functional the crystal's electrons nearly fill whole bands, so the real one may well be a semiconductor.", "Spin–orbit coupling takes the ground state's density of states at the Fermi level from 0.15 to 0.00 per eV per atom.", "r²SCAN+rVV10 can choose the wrong magnetic order in a metal."]}}